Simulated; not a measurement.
{"formula": "RbC2N2I3", "space_group": "Pmmn", "property": "refractive index and optical absorption", "method": {"name": "r²SCAN+rVV10 by independent particles, moved to HSE06's gap, without excitons, local fields, phonons or spin–orbit coupling", "program": "dft", "known_error": "In our tests on 54 crystals with direct gaps over 1.2 eV, it missed the refractive index measured below the gap by 3% on average, while Abbe numbers were about a quarter too high, and absorption near the edge was often only half the measured."}, "notes": ["Local fields, which are strong in a molecule or a molecular ion, would lower the index most along its bonds, and can halve the birefringence. If p, d or f levels of I form a band edge, spin–orbit coupling mixes them, which can brighten a weak or forbidden transition, though not one that parity forbids.", "The onsets share the error of HSE06's gap. In our tests on 150 semiconductors to which it gave 1 to 4 eV, HSE06 missed the measured gap by 0.3 eV on average, and was up to about 1 eV too narrow in ionic ones.", "The remaining notes are on the crystal's structure and ground state.", "The gap in r²SCAN+rVV10 is typically 20 to 30% too narrow, by our tests.", "With spin–orbit coupling a gap in r²SCAN+rVV10 is usually too narrow, so it needn't be nearer the real one than the gap without."], "caution": "Some of these results are doubtful; see the notes after them.", "structure": {"origin_choice": 2, "cell": {"a": 6.667, "b": 16.043, "c": 4.323}, "sites": [["Rb", "2a", 0.25, 0.25, 0.1505], ["C", "4e", 0.25, 0.0483, 0.7152], ["N", "4e", 0.25, 0.1163, 0.6229], ["I", "2b", 0.25, 0.75, 0.2322], ["I", "4e", 0.25, 0.57, 0.8946]], "relaxed_in": "r²SCAN+rVV10", "starting_structure": "a calculated one from the Materials Project"}, "values": {"refractive_index_at_long_wavelengths": 1.95, "electronic_permittivity": 3.79, "refractive_index_at_589_nm": 2.02, "refractive_index_at_589_nm_by_polarisation": {"along a": 1.7, "along b": 2.44, "along c": 1.85}, "birefringence_at_long_wavelengths": 0.635, "birefringence_at_589_nm": 0.738, "abbe_number": 17, "onset_of_direct_absorption_at_1_per_μm_eV": 4.31, "onset_above_band_gap_eV": 0.32, "onset_of_direct_absorption_at_10_per_μm_eV": 4.39, "direct_absorption_at_589_nm_per_μm": 0, "efficiency_of_an_ideal_solar_cell_0.5_μm_thick_by_direct_absorption_percent": 0.0}, "ground_state": {"method": "r²SCAN+rVV10", "program": "dft", "energy_above_hull_meV_per_atom": 452, "magnetic_order": "none"}, "notes_on_the_results": {"notes": ["Every transition is moved up by 0.66 eV, which makes the least direct gap 4.29 eV, as in HSE06. The band gap in HSE06 is 3.99 eV, and without phonons nothing is absorbed between the two.", "The transition across r²SCAN+rVV10's least direct gap, at Γ, is forbidden or nearly so: its Kane energy 2|p|²/m is under 0.01 eV. The first transition at that point whose mean Kane energy is 1 eV or more lies 0.69 eV higher.", "The polarisations' onsets lie close together: their spread, from where one reaches 1 per μm to where all do, is 0.06 eV.", "Up to 11 eV, the mean ε₂, smoothed by 0.1 eV, has 5 peaks, of which the lowest in energy and the most prominent are 8.1 at 5.0 eV, 4.6 at 5.5 eV, 4.1 at 7.0 eV and 4.6 at 8.9 eV.", "Spin–orbit coupling, which is left out, narrows the least direct gap by 0.16 eV, and may move the onsets by as much."]}, "run_times": {"this_property": ["HSE06 single point with band energies (16 atoms, 18 k-points, bands at 8 k-points): 20 s on 16 vCPUs (AMD EPYC).", "r²SCAN+rVV10 single point with independent-particle optics (16 atoms, 48 k-points, 24-point k-mesh for the optics, 160 bands, k·p interpolation between the k-points): 48 s on 4 vCPUs (AMD EPYC).", "r²SCAN+rVV10 single point with independent-particle optics (16 atoms, 48 k-points, 1 k-point for the optics, 40 empty bands): 25 s on 4 vCPUs (AMD EPYC).", "Together these used 10 vCPU-minutes."]}}